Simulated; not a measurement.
{"formula": "Y3Mg3IrPt2", "space_group": "P-62m", "property": "electric field gradients and quadrupole couplings", "method": {"name": "r²SCAN", "program": "dft", "known_error": "These runs use's own PAW data, which differ from the ground state's."}, "notes": ["The gradients are for atoms at rest. Vzz is the tensor's principal value of largest size. A coupling is the size of eQVzz/h, for the isotope's tabulated quadrupole moment Q (Stone, IAEA, INDC(NDS)-0833, 2021).", "Spin–orbit coupling is left out, which can move the gradients at and beside Ir and Pt. In our tests it moved some heavy elements' by next to nothing, and Bi's in Bi₂Se₃ by over half.", "We haven't compared a gradient at Pt with measurement, so the known error doesn't cover it."], "caution": "Some of these results are doubtful; see the notes after them.", "values": {"sites": {"Y": {"Vzz_1e21_V_per_m2": 1.46, "asymmetry": 0.01}, "Mg": {"Vzz_1e21_V_per_m2": 0.82, "asymmetry": 0.76, "isotope": "25Mg", "quadrupole_coupling_size_MHz": 3.94, "highest_NQR_line_MHz": 1.08}, "Ir": {"Vzz_1e21_V_per_m2": 5.77, "asymmetry": 0.0, "Vzz_axis": "along c", "isotope": "191Ir", "quadrupole_coupling_size_MHz": 114, "highest_NQR_line_MHz": 56.9}, "Pt": {"Vzz_1e21_V_per_m2": 13.7, "asymmetry": 0.0}}}, "structure": {"cell": {"a": 7.299, "c": 4.105}, "sites": [["Y", "3f", 0.4051, 0, 0], ["Mg", "3g", 0.758, 0, 0.5], ["Ir", "1a", 0, 0, 0], ["Pt", "2d", "1/3", "2/3", 0.5]], "relaxed_in": "r²SCAN", "starting_structure": "a calculated one from the Open Quantum Materials Database"}, "ground_state": {"method": "r²SCAN", "program": "dft", "energy_above_hull_meV_per_atom": 10, "magnetic_order": "none"}, "notes_on_the_results": {"notes": ["By Löwdin's projections in the DFT code, Ir's d orbitals hold 8.60 electrons, and dxy + dx²−y² − (dxz + dyz)/2 − dz² is −0.10, with z along the axis of Vzz. These counts move charge from anions to cations, so they compare only between sites with like neighbours, and to about 0.03 electron. A positive imbalance makes Vzz more positive, but uneven p orbitals, which aren't counted, often outweigh it.", "The gradient at Pt is what is left of large parts that cancel.", "The gradient at Ir is less sure than the known error says.", "At Y, Mg and Pt, a coarser mesh of k-points may change the gradient by up to a quarter, or by 0.04 × 10²¹ V/m² where it is small."]}, "run_times": {"this_property": ["r²SCAN single point with electric field gradients (9 atoms, 2,420 k-points): 2.4 min on 4 vCPUs (Intel Xeon).", "r²SCAN single point with electric field gradients on a coarser k-mesh as a check (9 atoms, 1,296 k-points): 91 s on 4 vCPUs (Intel Xeon).", "r²SCAN single point (9 atoms, 588 k-points): 29 s on 4 vCPUs (AMD EPYC).", "Together these used 18 vCPU-minutes."]}}